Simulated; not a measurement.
{"kind": "the pinning of a ferroelectric domain wall by a point defect", "material": "BaTiO₃", "phase": "the tetragonal perovskite (P4mm), whose non-polar parent is cubic", "condition": "a bulk crystal with a and b held at SrTiO₃'s measured lattice constant (doi:10.1007/s002690000103) and c relaxed, as in an epitaxial film", "wall": "180° wall on (100)", "defect": "a proton bound to O, with a charge of +1", "site": "at (0.5, 0.5, 0) of the non-polar parent's cell", "method": "Plane-wave PAW DFT at 0 K, with no applied field and no zero-point energy, in our DFT code, whose builds are named with the runs below. The main method is r²SCAN+rVV10, on whose forces the structures were relaxed. The periodic cell has 180 sites and two walls, and is 35 Å long. Its vectors are held at the clean cell's, midway through a step. The defect repeats every 7.8 Å along the wall, one to 65 Å², and every energy is for that area. A uniform background balances its charge, with no correction. Its images make a charged sheet, whose field can attract a wall that is more polarisable than a domain. One wall was put at 4 places, 3.9 Å apart. At each, the defect began on its own site, wherever the switching had carried that, and its diffusion wasn't searched. Deep in a domain the defect lies 9.7 Å or more from either wall. Each time DFT relaxed it, the learned potential PET-MAD then relaxed 11 shaken copies, and DFT tried the lowest other forms that it found, and those from the wall's other places, if any. A wall's stated distance leaves out any slide or lean of under a fifth of a step. At its lowest place, the host's moves and any empty site count from a clean cell whose wall lies only about there, which can shift them by 0.1 Å or more. A climbing elastic band joins each place to the next. It began on the clean wall's path, and on another too where PET-MAD found a lower one from other orders of the moving rows. The wall was held flat, so that all the rows of atoms in one plane reverse together, and PET-MAD proposed the band's steps. A wall that moves row by row meets lower barriers. The values in r²SCAN, PBEsol, LDA and HSE06 are single points on the main method's structures, which tend to agree better than separate relaxations would. In one test such points' barriers in the LDA and HSE06 changed by 15 mJ/m² with the cell's length, or about a fifth of a typical 180° wall's. Our DFT code's energies are on a shifted 3×3×1 k-mesh, where the relaxations and the images of the bands had 2×2×1, at a cutoff of 540 eV (510 in HSE06). Its search for lower electronic states was on for each of those points, which were closed shells, without spin.", "numerical_checks": "For 55 cases in AlN, GaN and ZnO, a cell of 1.5 or 2 times the area, with longer columns, changed 54 bindings by 0.012 eV on average (7% of their mean size, and 0.15 eV at most, though some under 0.04 eV rose by half or more), and one by 0.22 eV, or 46% (GaN's N vacancy with a charge of +3, which took another form in the wider cell). But the barrier through the defect, less the clean wall's, fell in 46 of the 47 that have one, on average by about 100% of its mean size, and in nine enough to change its sign. For three defects in PbTiO₃, at 2.25 times the area, those two changes were 27% and 87%. For six at HfO₂'s Pbca wall, at twice the area, they were 7% and 104%, and for a charged vacancy the second changed sign. At another of HfO₂'s (010) walls three bindings fell by 8 to 38%, most for a charged vacancy that had held the wall partway through a step. So barriers, and such bindings, hold only for the cell that is named. Other walls of fluorites, and the niobates, hadn't been compared so. In 16 cases VASP's bindings on the same structures differed by 4% on average. Three times as many shaken copies changed none of 15 defects in AlN, HfO₂ and PbTiO₃ by over 1 meV, but shakes can miss a lower form altogether. Only fluorites can have had such starts, and the method says if they did. ", "series": ["The 180° wall on (100), in BaTiO₃, a bulk crystal with a and b held at SrTiO₃'s measured lattice constant (doi:10.1007/s002690000103) and c relaxed, as in an epitaxial film, with a defect at (0.5, 0.5, 0) of the non-polar parent's cell, in a supercell of 180 sites, changing the defect"], "lab_check": "No measured barrier or binding energy was found, nor any directly measured wall energy, so those are unchecked. The check on walls' widths was missed. In the main method PbTiO₃'s 90° wall has a width 2ξ of 3.5 Å, against 10 to 15 Å imaged at room temperature (65 to 77% less), and its energy of 70 mJ/m² is 40% above an estimate from those images (both as quoted in arXiv:cond-mat/0109257). Its 180° wall on SrTiO₃'s lattice goes from −90% to +90% in 1.4 cells, against 2 to 3 (arXiv:2209.01912). BaTiO₃'s 90° wall couldn't be compared, since its unstrained tetragonal phase is unstable at 0 K. PbTiO₃'s c/a is 1.086 in the main method and 1.167 in plain r²SCAN, against 1.064 at room temperature (2 and 10% more; doi:10.1107/S2052520616005114). Fe paired with an oxygen vacancy pins walls more than Nb does, as the hardening of PZT suggests (PMC5458888).", "frame": "The wall lies in the xy plane, with the domain A above it and B below, and a step moves it upwards, so that B grows. From the non-polar parent, A's cations are shifted against its anions towards +x, and B's towards −x, and at a 90° wall both towards +z as well. A row is a line of atoms along x.", "meanings": "The binding energy is how far the lowest of the wall's places lies below the defect deep in the domain that it prefers. It's about zero or negative for a defect that repels the wall. The highest climb is the largest rise from any place to a later one as the wall passes, where steps beyond those calculated are taken to have the clean barrier.", "binding_energy_eV": {"r²SCAN+rVV10": 0.03, "r²SCAN": 0.03, "PBEsol": 0.029, "LDA": 0.03, "HSE06": 0.031}, "energy_deep_in_B_less_that_deep_in_A_eV": {"r²SCAN+rVV10": 0.0, "r²SCAN": 0.0, "PBEsol": -0.001, "LDA": 0.0, "HSE06": -0.001}, "clean_wall's_barrier_eV": {"r²SCAN+rVV10": 0.321, "r²SCAN": 0.337, "PBEsol": 0.335, "LDA": 0.378, "HSE06": 0.435}, "barrier_of_the_step_through_the_defect_upwards_and_downwards_eV": {"r²SCAN+rVV10": [0.172, 0.166], "r²SCAN": [0.171, 0.165], "PBEsol": [0.179, 0.169], "LDA": [0.182, 0.171], "HSE06": [0.171, 0.164]}, "highest_climb_to_pass_the_defect_upwards_and_downwards_eV": {"r²SCAN+rVV10": [0.351, 0.351], "r²SCAN": [0.367, 0.368], "PBEsol": [0.364, 0.365], "LDA": [0.408, 0.409], "HSE06": [0.466, 0.467]}, "agreement": "The methods agree on the sign of the defect's binding energy to the wall, and span 6% of the largest value. The methods agree on the sign of the barrier of the step through the defect, as the mean of its two directions, less the clean wall's, and span 43% of the largest value. The methods agree on the sign of the highest climb to pass the defect, in the harder direction, less the clean wall's barrier, and span 6% of the largest value.", "as_the_wall_passes": {"states": ["defect deep in A", "wall 5.8 Å below the proton's anion", "top of band 1", "wall 1.9 Å below the proton's anion", "top of band 2", "wall 1.9 Å above the proton's anion", "top of band 3", "wall 5.8 Å above the proton's anion", "defect deep in B"], "energies_eV": {"r²SCAN+rVV10": [0.0, -0.002, 0.296, -0.03, 0.142, -0.024, 0.286, 0.0, 0.0], "r²SCAN": [0.0, -0.002, 0.312, -0.03, 0.141, -0.024, 0.301, 0.0, 0.0], "PBEsol": [0.0, -0.003, 0.312, -0.03, 0.149, -0.021, 0.305, 0.0, -0.001], "LDA": [0.0, -0.003, 0.355, -0.031, 0.151, -0.02, 0.349, 0.0, 0.0], "HSE06": [0.0, -0.002, 0.407, -0.032, 0.139, -0.025, 0.393, 0.0, -0.001]}}, "in_r²SCAN+rVV10": {"clean_wall_energy_mJ_per_m2": 18, "single_domain": {"lattice_Å": {"a": 3.905, "c": 4.159}, "tensile_stress_GPa": {"a": -4.9, "c": 0.0}, "change_of_polarisation_as_the_wall_passes_by_Berry_phases_µC_per_cm2": 86.8}, "deep_in_A": {"a proton bound to O": {"distances_to_the_nearest_counter_ions_Å": [0.97, 1.87], "Bader_charge": 0.53}, "furthest_move_of_a_host_atom": "Ti, by 0.22 Å"}, "deep_in_B": {"a proton bound to O": {"distances_to_the_nearest_counter_ions_Å": [0.97, 1.87], "Bader_charge": 0.53}, "furthest_move_of_a_host_atom": "Ti, by 0.23 Å"}, "at_the_lowest_of_the_wall's_places": {"a proton bound to O": {"distances_to_the_nearest_counter_ions_Å": [0.97, 1.87], "Bader_charge": 0.53}, "furthest_move_of_a_host_atom": "Ti, by 0.22 Å"}}, "from_the_last_filled_level_to_the_first_empty_one_on_the_k-mesh_deep_in_A_deep_in_B_and_at_the_lowest_place_eV": {"r²SCAN+rVV10": [2.51, 2.51, 2.5], "HSE06": [3.6, 3.6, 3.59], "with_the_walls_and_no_defect": {"r²SCAN+rVV10": 2.52, "HSE06": 3.63}}, "structure_in_r²SCAN+rVV10": {"about": "The atoms within 3.9 Å of the defect at the lowest of the wall's places, in Å from it.", "atoms": ["H 0.000 0.000 0.000", "O -0.392 0.001 -0.885", "O 1.574 0.001 1.016", "Ti 1.946 0.000 -0.929", "Ba -0.331 2.057 1.137", "Ba -0.331 -2.057 1.137", "O -2.434 0.001 1.057", "Ti -2.514 -0.003 -0.873", "O 1.737 -1.938 -0.883", "O 1.737 1.939 -0.883", "O -0.468 0.001 3.027", "O -2.474 -1.944 -0.867", "O -2.473 1.947 -0.867", "O 1.788 0.001 -2.810", "Ba -0.339 -1.962 -2.827", "Ba -0.339 1.962 -2.827", "Ti 1.823 -0.001 3.037", "O -2.375 0.001 -2.785", "Ti -2.287 0.000 3.046"]}, "run_times": ["r²SCAN+rVV10 relaxation of the unit cell in our DFT code, with starts or steps proposed by the learned potential PET-MAD, and its Berry phases, 2 runs (5 atoms): 30 to 33 s each on 8 vCPUs (AMD EPYC).", "r²SCAN+rVV10 relaxations and elastic bands of a clean wall in our DFT code, with starts or steps proposed by the learned potential PET-MAD (45 atoms): 736 s on 8 vCPUs (AMD EPYC).", "r²SCAN+rVV10 single points in our DFT code, with a search for lower electronic states (45 atoms): 212 s on 8 vCPUs (AMD EPYC).", "r²SCAN+rVV10 relaxations and elastic bands of the clean wall in the defect's cell, in our DFT code, with starts or steps proposed by the learned potential PET-MAD (180 atoms): 3,442 s on 16 vCPUs (AMD EPYC).", "r²SCAN+rVV10 relaxations of the defect with the wall at one place, in our DFT code, with starts or steps proposed by the learned potential PET-MAD, 6 runs (181 atoms): 582 to 800 s each on 16 vCPUs (AMD EPYC).", "r²SCAN+rVV10 relaxations in our DFT code, where the defect's forms at the wall's places differed, from each other's (181 atoms): 1,511 s on 16 vCPUs (Intel Xeon).", "r²SCAN+rVV10 elastic bands of one step of the wall, in our DFT code, with starts or steps proposed by the learned potential PET-MAD, 3 runs (181 atoms): 979 to 3,930 s each on 16 vCPUs (AMD EPYC).", "r²SCAN+rVV10 single points in our DFT code, with a search for lower electronic states, 2 runs (180 to 181 atoms): 2,652 to 3,319 s each on 16 vCPUs (Intel Xeon, Intel Xeon 6975P-C).", "r²SCAN single points in our DFT code, with a search for lower electronic states, 2 runs (180 to 181 atoms): 2,576 to 3,897 s each on 16 vCPUs (AMD EPYC 9755, Intel Xeon).", "PBEsol single points in our DFT code, with a search for lower electronic states, 2 runs (180 to 181 atoms): 988 to 1,127 s each on 16 vCPUs (AMD EPYC 9755, Intel Xeon).", "LDA single points in our DFT code, with a search for lower electronic states, 2 runs (180 to 181 atoms): 327 to 972 s each on 16 vCPUs (AMD EPYC, AMD EPYC 9755).", "HSE06 single points in our DFT code, with a search for lower electronic states, 2 runs (180 to 181 atoms): 205 to 360 s each on one H100."]}